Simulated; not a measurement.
{"subject": "Segregation of V to the coincidence interface of Cu(111) with Ru(0001)", "series": ["Guests at the coincidence interface of Cu(111) with Ru(0001), in which the guest changes", "V at the interfaces of Cu (fcc), in which the other material or the faces that meet changes"], "method": "Plane-wave PAW r²SCAN, at a cutoff of 450 eV, with no spin–orbit coupling, zero-point energy or entropy. The periodic cell has 139 sites and one guest for every 0.72 nm² of the interface, 9.1 Å from its images. Its size is fixed, and its second interface, whose atoms are held, is 14.7 Å away across the Cu. The learned potential PET-MAD proposed forms at the interface from 25 starts. r²SCAN relaxed 7 of those forms, mostly the likeliest to be lowest. The perfect crystal, in a cell of 108 sites, was searched likewise. The starts had the guest both on sites and in holes, and an atom that it replaces goes to the perfect crystal. A guest beside a vacancy wasn't tried, and a large one may lie lower there. Nor was it tried on the sites of the Ru or inside that, where it may lie lower. Relaxations ran to 0.015 eV/Å, looser than the program's default, on 6 k-points with a Gaussian smearing of 0.25 eV. Each energy is a single point on 35 k-points, at a smearing of 0.15 eV, with a search for lower electronic states, extrapolated to no smearing. In those the program solves a few k-points and interpolates to the rest, which isn't its default, and the search's trials take a coarser mesh. The other cells' meshes are about as dense. The other methods are such single points on r²SCAN's lowest structures, scaled to their own volume of Cu: PBEsol (360 eV, lengths × 0.9964) and RPBE (360 eV, lengths × 1.0269). Neighbours are an element's atoms up to 1.25 times as far as its nearest. A segregation energy is a form's energy less that of the guest's lowest form in the perfect crystal, so a negative one means that the interface binds it. Whether the guest would dissolve or precipitate isn't tested.", "known_errors": "In our tests on 6 cases at interfaces, twice the area moved the lowest segregation energy by 0.04 eV on average (8% of the mean size, and at most 0.11 eV), and the change in the work of separation by 0.07 eV on average (8% of the mean size, and at most 0.18 eV). Harder searches on other potentials found a form over 0.05 eV lower, in the bulk or at the interface, in none of 20 random cases, and on the faces in 4 of 20. None of those tests had a compound wire or SiO2. ", "lab_check": "Too few measurements could be compared to pass or fail our segregation energies at interfaces. Against the only one, a loosely measured enthalpy at Al's interface with Al₂O₃, r²SCAN bound the guest too weakly, by 57% of the measured size.", "clean_interface": {"method": "r²SCAN", "surface_cells_of_wire_and_partner": [13, 12], "angle_between_their_shortest_lattice_vectors_deg": 16.1, "wire_strain_percent": 0, "partner_principal_strains_percent": [-2.7, -2.7], "wire_thickness_A": 14.7, "partner_thickness_A": 8.7, "wire_atoms_in_a_full_layer": 13, "wire_atoms_added_at_the_interface": 0, "wires_outer_layers": [{"atoms": 13, "spacing_from_the_partners_first_layer_A": 2.29}], "pairs_across_the_interface": {"Cu-Ru": {"shortest_A": 2.47, "within_3.34_A": {"pairs_per_nm2": 58.4, "mean_A": 2.85}}}, "work_of_separation_J_m2": 3.27, "work_of_parting_one_layer_within_the_wire_J_m2": 3.22, "found_by": "learned potentials' searches over translations and the number of the wire's atoms, with the lowest forms relaxed in r²SCAN. The orientation and termination were chosen, and the interface was kept sharp."}, "in_the_perfect_crystal": [{"form": "in place of Cu", "r²SCAN": {"site_without_the_guest": {"neighbours": "12 Cu at a mean 2.53 Å", "Voronoi_volume_A3": 11.4}, "guest_to_neighbours_A": {"Cu": [2.56, 2.56, 2.56, 2.56, 2.56, 2.56, 2.56, 2.56, 2.56, 2.56, 2.56, 2.56]}, "guest_Voronoi_volume_A3": 11.9, "largest_move_of_the_host_A": 0.03, "guest_Bader_charge_e": 1.01, "guest_Hirshfeld_moment_muB": 2.01}, "PBEsol": {"guest_Hirshfeld_moment_muB": 1.49}, "RPBE": {"guest_Hirshfeld_moment_muB": 1.96}}], "at_the_interface": [{"form": "in place of Cu, 1.1 Å from the plane", "such_places_per_nm2": 4.17, "r²SCAN": {"site_without_the_guest": {"neighbours": "9 Cu at a mean 2.54 Å and 3 Ru at a mean 2.73 Å", "Voronoi_volume_A3": 12.2}, "guest_off_that_site_A": 0.33, "guest_to_neighbours_A": {"Ru": [2.32, 2.47, 2.56], "Cu": [2.48, 2.57, 2.61, 2.61, 2.62, 2.64, 2.76, 2.8, 2.83]}, "guest_Voronoi_volume_A3": 12.3, "largest_move_of_the_host_A": 0.16, "guest_Bader_charge_e": 1.07, "guest_Hirshfeld_moment_muB": 0.0, "segregation_energy_eV": -0.94}, "PBEsol": {"guest_Hirshfeld_moment_muB": 0.0}, "RPBE": {"guest_Hirshfeld_moment_muB": 0.0}}, {"form": "in place of Cu, 1.2 Å from the plane (the roomiest site)", "such_places_per_nm2": 4.17, "r²SCAN": {"site_without_the_guest": {"neighbours": "9 Cu at a mean 2.52 Å and 1 Ru at a mean 2.47 Å", "Voronoi_volume_A3": 12.2}, "guest_off_that_site_A": 0.33, "guest_to_neighbours_A": {"Ru": [2.16], "Cu": [2.53, 2.54, 2.56, 2.58, 2.59, 2.59, 2.65, 2.68, 2.68]}, "guest_Voronoi_volume_A3": 12.5, "largest_move_of_the_host_A": 0.24, "guest_Bader_charge_e": 1.08, "guest_Hirshfeld_moment_muB": 0.0, "segregation_energy_eV": -0.92}}, {"form": "in place of Cu, 1.1 Å from the plane", "such_places_per_nm2": 4.17, "r²SCAN": {"site_without_the_guest": {"neighbours": "9 Cu at a mean 2.54 Å and 3 Ru at a mean 2.81 Å", "Voronoi_volume_A3": 12.2}, "guest_to_neighbours_A": {"Ru": [2.29, 2.44], "Cu": [2.48, 2.49, 2.55, 2.61, 2.66, 2.68, 2.69, 2.74, 2.76]}, "guest_Voronoi_volume_A3": 12.2, "largest_move_of_the_host_A": 0.14, "guest_Bader_charge_e": 1.08, "guest_Hirshfeld_moment_muB": 0.0, "segregation_energy_eV": -0.85}}, {"form": "in place of Cu, 1.1 Å from the plane", "such_places_per_nm2": 1.39, "r²SCAN": {"site_without_the_guest": {"neighbours": "9 Cu at a mean 2.54 Å and 3 Ru at a mean 2.68 Å", "Voronoi_volume_A3": 12.0}, "guest_to_neighbours_A": {"Ru": [2.45, 2.47, 2.47], "Cu": [2.52, 2.53, 2.53, 2.63, 2.63, 2.63, 2.72, 2.72, 2.72]}, "guest_Voronoi_volume_A3": 12.1, "largest_move_of_the_host_A": 0.07, "guest_Bader_charge_e": 1.07, "guest_Hirshfeld_moment_muB": 0.0, "segregation_energy_eV": -0.82}}, {"form": "in place of Cu, 1.1 Å from the plane", "such_places_per_nm2": 4.17, "r²SCAN": {"site_without_the_guest": {"neighbours": "9 Cu at a mean 2.53 Å and 3 Ru at a mean 2.80 Å", "Voronoi_volume_A3": 12.2}, "guest_to_neighbours_A": {"Ru": [2.23, 2.59], "Cu": [2.46, 2.52, 2.55, 2.63, 2.64, 2.65, 2.66, 2.68, 2.77]}, "guest_Voronoi_volume_A3": 12.3, "largest_move_of_the_host_A": 0.22, "guest_Bader_charge_e": 1.08, "guest_Hirshfeld_moment_muB": 0.0, "segregation_energy_eV": -0.8}}, {"form": "in place of Cu, 3.2 Å from the plane", "such_places_per_nm2": 4.17, "r²SCAN": {"site_without_the_guest": {"neighbours": "12 Cu at a mean 2.54 Å", "Voronoi_volume_A3": 11.5}, "guest_to_neighbours_A": {"Cu": [2.52, 2.55, 2.55, 2.55, 2.56, 2.56, 2.57, 2.57, 2.58, 2.58, 2.59, 2.59]}, "guest_Voronoi_volume_A3": 11.9, "largest_move_of_the_host_A": 0.05, "guest_Bader_charge_e": 1.03, "guest_Hirshfeld_moment_muB": 1.89, "segregation_energy_eV": -0.1}}, {"form": "in place of Cu, 3.3 Å from the plane (the tightest site)", "such_places_per_nm2": 1.39, "r²SCAN": {"site_without_the_guest": {"neighbours": "12 Cu at a mean 2.52 Å", "Voronoi_volume_A3": 11.3}, "guest_to_neighbours_A": {"Cu": [2.54, 2.54, 2.54, 2.54, 2.54, 2.55, 2.55, 2.55, 2.55, 2.58, 2.58, 2.58]}, "guest_Voronoi_volume_A3": 11.8, "largest_move_of_the_host_A": 0.07, "guest_Bader_charge_e": 1.03, "guest_Hirshfeld_moment_muB": 1.86, "segregation_energy_eV": 0.01}}], "lowest_form": {"segregation_energy_eV": {"r²SCAN": -0.94, "PBEsol": -1.11, "RPBE": -1.03}, "agreement": "The methods agree on the sign. In r²SCAN, PBEsol and RPBE the interface binds the guest. They span 0.17 eV, or 15% of the largest."}, "cohesion": {"method": "The cell is parted between its two materials by 13 Å of vacuum, with a dipole correction, and relaxed. The change in the work of separation is the guest's energy on the faces less that in its lowest form at the interface (Rice and Wang's measure), so a positive one strengthens it and a negative one embrittles it. This is ideal brittle parting, with no plasticity, and it matters only as far as the guest gathers there. r²SCAN relaxed 5 of the potential's forms on the faces. The two materials stay joined at the cell's second interface.", "lab_check": "This sort missed its lab check, of the sign of a guest's effect on adhesion. With the guest in the lowest form that counted on either face, r²SCAN (in some cases r²SCAN+rVV10) had the right sign in 12 of 13 cases where it lowers a measured adhesion, and in 6 of 11 where it raises one (3 of 11 before we found values on oxides' faces unsound, and stopped counting them). With the guest kept on the wire's face those were 9 of 13 and 9 of 11. Most of the measurements are loose, and a bare face can be far more reactive than a real one.", "doubts": ["Some of these results are doubtful; see the notes after them."], "with_the_guest_on_the_face_of_the_wire": {"form": "in place of Cu, 2.0 Å beneath the outermost plane of the face of Cu", "r²SCAN": {"site_without_the_guest": {"neighbours": "12 Cu at a mean 2.52 Å", "Voronoi_volume_A3": 11.4}, "guest_to_neighbours_A": {"Cu": [2.52, 2.52, 2.52, 2.56, 2.56, 2.56, 2.56, 2.56, 2.56, 2.6, 2.6, 2.6]}, "guest_Voronoi_volume_A3": 11.8, "largest_move_of_the_host_A": 0.09, "guest_Bader_charge_e": 1.04, "guest_Hirshfeld_moment_muB": 1.88, "change_in_work_function_eV": -0.01, "segregation_energy_eV": -0.03}, "PBEsol": {"guest_Hirshfeld_moment_muB": 0.76}, "RPBE": {"guest_Hirshfeld_moment_muB": 1.77}, "change_in_work_of_separation_eV_per_guest": {"r²SCAN": 0.92, "PBEsol": 1.0, "RPBE": 0.99}, "at_this_coverage": {"r²SCAN": {"J_m2": 0.2, "percent_of_the_clean_work": 6.3}}, "agreement": "The methods agree on the sign. In r²SCAN, PBEsol and RPBE it raises the work of this parting, which isn't the easiest. They span 0.08 eV, or 8% of the largest."}, "with_the_guest_on_the_face_of_the_other_material": {"form": "added, 1.7 Å beyond the outermost plane of the face of Ru", "r²SCAN": {"guest_to_neighbours_A": {"Ru": [2.26, 2.26, 2.27]}, "largest_move_of_the_host_A": 0.12, "guest_Bader_charge_e": 0.85, "guest_Hirshfeld_moment_muB": 0.0, "change_in_work_function_eV": -0.97, "segregation_energy_eV": -0.56}, "PBEsol": {"guest_Hirshfeld_moment_muB": 0.0}, "RPBE": {"guest_Hirshfeld_moment_muB": 0.0}, "change_in_work_of_separation_eV_per_guest": {"r²SCAN": 0.39, "PBEsol": 0.46, "RPBE": 0.39}, "at_this_coverage": {"r²SCAN": {"J_m2": 0.09, "percent_of_the_clean_work": 2.7}}, "agreement": "The methods agree on the sign. In r²SCAN, PBEsol and RPBE it raises the work of separation of the interface. They span 0.07 eV, or 15% of the largest."}, "notes_on_the_results": {"doubts": ["The clean Cu parts more easily within itself, so this isn't where the joint would break, and its own atoms may also gain by staying on the other face."]}}, "structure": {"about": "The lowest form at the interface, relaxed in r²SCAN, in Å, from the guest outwards. The interface is normal to z.", "cell": [[8.849, 2.189, 0.0], [-6.32, 6.568, 0.0], [0.0, 0.0, 23.36]], "atoms": "V 0.00 0.00 0.00; Ru -1.02 0.91 1.88; Ru 1.57 0.19 1.91; Cu 1.12 -2.18 -0.35; Ru -0.31 -1.69 1.90; Cu 1.32 2.16 -0.43; Cu -2.58 0.16 -0.31; Cu -1.40 -2.18 -0.34; Cu -1.32 2.24 -0.34; Cu 2.61 0.07 -0.36; Cu -0.09 -1.39 -2.38; Cu 1.21 0.76 -2.41; Cu -1.29 0.80 -2.38; Ru 0.90 2.75 1.94; Ru -2.87 -0.98 1.94; Cu 2.45 -1.41 -2.39; Cu -2.60 -1.35 -2.40; Ru 2.23 -2.42 1.93; Cu -0.04 2.97 -2.42; Ru 0.08 -0.21 4.07; Ru -1.60 3.46 1.93; Cu 3.72 -2.11 -0.29; Ru -3.49 1.58 1.96; Ru 3.44 1.95 1.96; Cu 1.18 -3.57 -2.46; Ru 4.06 -0.59 1.93; Cu 3.74 0.81 -2.44; Cu -1.37 -3.57 -2.45; Cu -3.91 2.35 -0.38; Cu 2.47 2.98 -2.50; Cu -3.82 0.85 -2.46; Cu -2.57 3.01 -2.40; Cu 1.18 -0.66 -4.47; Cu -1.34 -0.63 -4.46; Ru -0.54 2.34 4.07; Cu -0.06 1.54 -4.47; Ru 1.97 1.62 4.04; Ru -2.44 0.51 4.09; Ru -1.80 -2.02 4.07; Ru 2.61 -0.94 4.07; Ru 0.73 -2.76 4.06; Cu -5.04 0.16 -0.46; Cu 5.06 0.10 -0.32; Cu -0.08 -2.83 -4.49; Cu 2.45 1.54 -4.51; Cu -2.58 1.56 -4.49; Cu 4.98 -1.37 -2.38; Cu 3.71 -0.65 -4.47; Cu 2.46 -2.83 -4.48; Cu -2.62 -2.81 -4.48; Ru -3.06 3.07 4.06; Cu -3.87 -0.63 -4.49; Ru 1.35 4.18 4.04; Cu 1.19 3.75 -4.51; Ru 4.51 0.88 4.05; Ru -0.96 0.88 6.23; Ru 1.57 0.15 6.22; Ru -0.34 -1.68 6.23; Ru -4.96 1.24 4.04; Cu -0.09 0.10 -6.53; Cu 6.21 -2.24 -0.34; Ru -5.99 2.35 1.96; Ru 5.14 -1.67 4.06; Ru 0.94 2.71 6.21; Cu -6.49 2.21 -0.47; Ru -2.86 -0.94 6.24; Cu 1.18 -2.09 -6.54; Cu 2.43 0.09 -6.55; Cu -1.35 -2.08 -6.53; Cu -5.12 1.55 -4.52; Ru 2.19 -2.41 6.23; Ru 6.64 -1.28 1.94; Cu -2.61 0.11 -6.53; Cu 1.18 2.30 -6.55; Cu -1.34 2.31 -6.54; Cu 4.99 -2.82 -4.47; Ru -1.59 3.44 6.22; Ru -3.50 1.62 6.22; Ru 3.45 1.98 6.19; Ru 4.09 -0.57 6.21; Cu 3.71 -2.09 -6.55; Cu -3.87 2.29 -6.56; Cu 4.96 0.11 -6.54; Ru 0.11 -0.25 8.32; Cu -5.14 0.10 -6.56; Ru -0.51 2.33 8.33; Ru -2.42 0.56 8.32; Cu -0.09 -1.34 -8.59; Ru 2.01 1.60 8.32; Cu 1.15 0.86 -8.61; Cu -1.36 0.86 -8.58; Ru -1.86 -2.04 8.32; Ru 2.62 -0.97 8.34; Ru 0.69 -2.79 8.33; Ru -6.02 2.34 6.19; Cu 2.42 -1.35 -8.62; Cu -2.64 -1.34 -8.59; Cu -0.10 3.07 -8.61; Ru 6.62 -1.31 6.21; Cu 6.23 -2.07 -6.55; Cu 1.18 -3.54 -8.62; Ru 1.32 4.15 8.32; Cu -1.36 -3.52 -8.61; Cu 3.67 0.84 -8.61; Ru -3.05 3.09 8.34; Cu -6.40 2.29 -6.56; Cu 2.43 3.04 -8.62; Cu -3.89 0.84 -8.61; Cu -2.62 3.04 -8.62; Ru 4.50 0.92 8.33; Ru -4.97 1.28 8.32; Ru 5.12 -1.66 8.34; Cu 4.95 -1.33 -8.62; Cu -1.38 -0.59 -10.60; Cu -0.20 0.26 10.71; Cu 1.14 -0.57 -10.66; Cu -0.13 1.65 -10.65; Cu 1.20 -1.92 10.62; Cu 2.38 0.22 10.59; Cu 1.08 2.39 10.58; Cu -1.25 -2.02 10.71; Cu -1.52 2.34 10.62; Cu -0.06 -2.79 -10.65; Cu -2.71 0.03 10.71; Cu 2.39 1.61 -10.69; Cu -2.65 1.58 -10.66; Cu -2.62 -2.78 -10.66; Cu 2.43 -2.80 -10.71; Cu 3.66 -0.60 -10.71; Cu 3.67 -2.04 10.56; Cu -3.94 -0.63 -10.65; Cu 1.17 3.81 -10.69; Cu -3.96 2.29 10.59; Cu 5.01 0.04 10.62; Cu -5.19 0.08 10.58; Cu -5.16 1.57 -10.69; Cu 4.95 -2.76 -10.71; Cu 6.26 -2.05 10.59; Cu -6.37 2.37 10.58"}, "run_times": ["relaxations with the learned potential PET-MAD, which propose the guest's sites, 3 runs (108 to 139 atoms): 113 to 213 s each on 16 vCPUs (AMD EPYC, Intel Xeon).", "r²SCAN relaxation, 7 runs (108 to 139 atoms): 95 to 1,747 s each on 8 vCPUs (AMD EPYC, Intel Xeon).", "r²SCAN single point, with a search for lower electronic states, in the DFT code, 3 runs (108 to 139 atoms): 354 to 867 s each on 16 vCPUs (AMD EPYC).", "PBEsol stresses of the perfect crystal, for its lattice, in the DFT code (1 atoms): 4 s on 16 vCPUs (AMD EPYC).", "PBEsol single point, with a search for lower electronic states, in the DFT code (108 atoms): 303 s on 16 vCPUs (AMD EPYC).", "PBEsol single point, with a search for lower electronic states, in the DFT code (108 atoms): 319 s on 8 vCPUs (AMD EPYC).", "RPBE stresses of the perfect crystal, for its lattice, in the DFT code (1 atoms): 5 s on 16 vCPUs (AMD EPYC).", "RPBE single point, with a search for lower electronic states, in the DFT code (108 atoms): 857 s on 16 vCPUs (Intel Xeon Platinum 8488C).", "RPBE single point, with a search for lower electronic states, in the DFT code (108 atoms): 466 s on 8 vCPUs (AMD EPYC).", "r²SCAN relaxation, 7 runs (139 atoms): 349 to 1,284 s each on 16 vCPUs (AMD EPYC, Intel Xeon).", "r²SCAN single point, with a search for lower electronic states, in the DFT code, 11 runs (139 to 140 atoms): 43 to 81 s each on one H100.", "PBEsol single point, with a search for lower electronic states, in the DFT code, 5 runs (139 to 140 atoms): 26 to 45 s each on one H100.", "RPBE single point, with a search for lower electronic states, in the DFT code, 4 runs (139 to 140 atoms): 31 to 41 s each on one H100.", "RPBE single point, with a search for lower electronic states, in the DFT code, 2 runs (139 atoms): 28 to 43 s each on one H200.", "r²SCAN relaxation, 6 runs (139 to 140 atoms): 15 to 55 s each on one H100.", "PBEsol single point, with a search for lower electronic states, in the DFT code (139 atoms): 40 s on one H200."]}